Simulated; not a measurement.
{"formula": "SrSnVF6", "space_group": "P-31c", "property": "phonon spectrum", "method": {"name": "harmonic phonons by finite displacements in r²SCAN+U", "program": "Our DFT code for the forces and phonopy 4.13 for the interpolation, with our own scripts for the force constants and sums", "known_error": "In our tests of r²SCAN, 11 of 136 crystals with a measured structure had an imaginary mode, and in 7 crystals whose lowest mode was at 20i to 73i cm⁻¹, VASP's lay within 9 cm⁻¹ of it."}, "notes": ["The force constants are from frozen waves at 4 distinct wavevectors, on a superlattice that is at least 12 Å across.", "The LO–TO splitting is from Born charges and ε∞ found by perturbation theory in our DFT code with PBEsol+U, on the crystal as relaxed in PBEsol+U, with a U of 2.4 eV on V, so the longitudinal modes and the highest frequency are less sure than the rest.", "The optical frequencies at Γ are without the shift of the longitudinal modes.", "The zone's boundary is listed only where a wave doubles the cell.", "The dispersion's lines are in the reciprocal axes of the conventional cell, and run from Γ up to the wave that doubles the primitive cell. A point with * is interpolated, which is least sure for the lowest branches, and can make a real mode imaginary. At ζ = 0 the longitudinal modes have their shift for that direction.", "A negative frequency is an imaginary one.", "The values leave out spin–orbit coupling.", "The remaining notes are on the crystal's structure and ground state.", "In our tests on five chlorides and bromides, the gap in r²SCAN with a U was up to 1.5 eV too narrow. We have tested no fluoride, whose gap may be several eV too narrow.", "r²SCAN+U can choose the wrong magnetic order, or give one to a crystal that really has none."], "caution": "Some of these results are doubtful; see the notes after them.", "values": {"has_imaginary_modes": true, "most_imaginary_frequency_cm-1": -102, "most_imaginary_at": "Γ", "highest_frequency_cm-1": 452, "optical_frequencies_at_gamma_cm-1": [-102, 35, 63, 63, 83, 83, 90, 90, 93, 95, 95, 96, 101, 120, 122, 131, 131, 132, 132, 186, 186, 195, 195, 208, 208, 216, 220, 220, 222, 247, 247, 248, 254, 254, 268, 281, 281, 292, 292, 317, 317, 317, 321, 340, 360, 360, 378, 378, 400, 412, 437], "highest_longitudinal_frequency_at_gamma_cm-1": 452, "frequencies_at_zone_boundary_cm-1": {"M": [-54, -50, -25, 12, 44, 46, 51, 71, 73, 78, 82, 85, 91, 100, 104, 106, 115, 115, 140, 141, 150, 157, 162, 185, 190, 194, 200, 207, 212, 216, 227, 234, 248, 248, 257, 264, 264, 268, 270, 289, 294, 296, 311, 314, 342, 345, 347, 364, 370, 375, 402, 406, 409, 448], "A": [-53, -53, 43, 43, 43, 43, 45, 45, 87, 87, 92, 92, 92, 92, 105, 105, 105, 105, 158, 158, 158, 158, 158, 158, 204, 204, 204, 204, 221, 221, 232, 232, 232, 232, 272, 272, 272, 272, 272, 272, 303, 303, 303, 303, 320, 320, 371, 371, 371, 371, 405, 405, 436, 436], "L": [-43, -43, -11, -11, 49, 49, 60, 60, 77, 77, 82, 82, 98, 98, 111, 111, 128, 128, 138, 138, 149, 149, 168, 168, 177, 177, 210, 210, 212, 212, 238, 238, 243, 243, 256, 256, 271, 271, 283, 283, 296, 296, 308, 308, 344, 344, 353, 353, 374, 374, 404, 404, 427, 427]}, "dispersion_cm-1": {"(ζ, 0, 0)": {"ζ = 0": [-102, 0, 0, 0, 35, 63, 63, 83, 83, 90, 91, 93, 95, 96, 101, 120, 122, 131, 131, 132, 132, 164, 186, 186, 195, 200, 208, 216, 220, 220, 222, 223, 247, 248, 254, 254, 268, 270, 281, 281, 292, 294, 317, 317, 317, 321, 340, 360, 378, 378, 400, 412, 437, 452], "ζ = 1/4*": [-81, -36, 30, 39, 44, 48, 65, 74, 80, 80, 82, 92, 96, 105, 108, 110, 114, 123, 132, 133, 153, 160, 165, 177, 186, 196, 201, 210, 212, 220, 232, 238, 239, 248, 249, 263, 270, 271, 275, 283, 294, 304, 310, 314, 319, 329, 349, 367, 374, 379, 404, 411, 420, 451], "ζ = 1/2": [-54, -50, -25, 12, 44, 46, 51, 71, 73, 78, 82, 85, 91, 100, 104, 106, 115, 115, 140, 141, 150, 157, 162, 185, 190, 194, 200, 207, 212, 216, 227, 234, 248, 248, 257, 264, 264, 268, 270, 289, 294, 296, 311, 314, 342, 345, 347, 364, 370, 375, 402, 406, 409, 448]}, "(ζ, ζ, 0)": {"ζ = 0": [-102, 0, 0, 0, 35, 63, 63, 83, 83, 90, 91, 93, 95, 96, 101, 120, 122, 131, 131, 132, 132, 164, 186, 186, 195, 200, 208, 216, 220, 220, 222, 223, 247, 248, 254, 254, 268, 270, 281, 281, 292, 294, 317, 317, 317, 321, 340, 360, 378, 378, 400, 412, 437, 452], "ζ = 1/3*": [-10, -10, 31, 40, 50, 50, 67, 70, 70, 75, 79, 79, 89, 89, 104, 104, 119, 119, 135, 135, 137, 148, 148, 185, 185, 193, 209, 209, 215, 219, 233, 233, 242, 254, 257, 257, 270, 270, 285, 287, 288, 288, 316, 316, 316, 350, 355, 355, 378, 378, 398, 413, 413, 439], "ζ = 1/2": [-54, -50, -25, 12, 44, 46, 51, 71, 73, 78, 82, 85, 91, 100, 104, 106, 115, 115, 140, 141, 150, 157, 162, 185, 190, 194, 200, 207, 212, 216, 227, 234, 248, 248, 257, 264, 264, 268, 270, 289, 294, 296, 311, 314, 342, 345, 347, 364, 370, 375, 402, 406, 409, 448]}, "(0, 0, ζ)": {"ζ = 0": [-101, 0, 0, 0, 35, 63, 63, 83, 83, 90, 90, 94, 95, 95, 96, 101, 120, 131, 131, 132, 132, 180, 186, 186, 195, 195, 208, 208, 216, 220, 220, 222, 247, 247, 254, 254, 268, 278, 281, 281, 292, 292, 317, 317, 317, 321, 360, 360, 378, 378, 400, 412, 434, 437], "ζ = 1/4*": [-90, 23, 23, 26, 39, 58, 58, 67, 84, 84, 91, 94, 94, 94, 98, 98, 118, 118, 138, 144, 144, 174, 175, 175, 197, 197, 210, 210, 218, 222, 222, 222, 241, 241, 263, 263, 269, 276, 279, 279, 295, 295, 312, 312, 318, 321, 364, 364, 376, 376, 402, 409, 435, 437], "ζ = 1/2": [-53, -53, 43, 43, 43, 43, 45, 45, 87, 87, 92, 92, 92, 92, 105, 105, 105, 105, 158, 158, 158, 158, 158, 158, 204, 204, 204, 204, 221, 221, 232, 232, 232, 232, 272, 272, 272, 272, 272, 272, 303, 303, 303, 303, 320, 320, 371, 371, 371, 371, 405, 405, 436, 436]}}, "density_of_states": {"bin_width_cm-1": 25, "percent_of_modes": [1, 4, 7, 9, 8, 5, 5, 5, 8, 7, 8, 6, 6, 3, 5, 2, 5, 2, 0], "percent_imaginary": 4.4}, "mean_frequency_cm-1": null, "zero_point_energy_meV_per_atom": null, "vibrational_entropy_J_per_K_mol_atoms": null, "isochoric_heat_capacity_J_per_K_mol_atoms": null}, "structure": {"cell": {"a": 6.027, "c": 9.13}, "sites": [["Sr", "2c", "1/3", "2/3", 0.25], ["Sn", "2b", 0, 0, 0], ["V", "2d", "2/3", "1/3", 0.25], ["F", "12i", 0.0412, 0.3671, 0.6297]], "relaxed_in": "r²SCAN+U (U = 1 eV on V)", "starting_structure": "a calculated one from the Alexandria database"}, "ground_state": {"method": "r²SCAN+U", "program": "our DFT code", "energy_above_hull_meV_per_atom": 162, "magnetic_order": "ferromagnetic", "kind_of_order_is_decided_in_this_method": false}, "notes_on_the_results": {"notes": ["There are imaginary modes at 4 of the 4 wavevectors that were calculated. The lowest calculated mode is 102i cm⁻¹ at Γ. It has 89% of its kinetic energy on F. F moves furthest. So the crystal would distort at 0 K, unless zero-point motion prevents it. Heat can make such a structure stable, which harmonic phonons can't show.", "The sums over the modes don't count as values, since they need every mode to be real. With every imaginary mode, which is 4.4% of all, taken as a real one of the same size, the sums over the zone give a mean frequency of 205 cm⁻¹, a zero-point energy of 38.1 meV per atom, and at 298 K an entropy of 32.2 and a heat capacity of 22.5 J/(K·mol of atoms).", "The forces are those of its calculated ferromagnetic order at 0 K.", "The remaining notes are on the crystal's structure and ground state.", "The magnetic order is undecided, since the lowest states are too close to rank with confidence."]}, "run_times": {"this_property": ["Our DFT code, r²SCAN+U single point (18 atoms, 96 k-points, spin-polarised): 38 s on 4 vCPUs (Intel Xeon).", "Our DFT code, r²SCAN+U single point, 47 runs (spin-polarised): from 22 s (18 atoms, 96 k-points) to 2.5 min (36 atoms, 48 k-points) on 16 vCPUs, summing to 44 min.", "Our DFT code, PBEsol+U single point, 2 runs (18 atoms, spin-polarised): 14 s (48 k-points) and 36 s (196 k-points) on 4 vCPUs (Intel Xeon).", "Our DFT code, PBEsol+U relaxation (18 atoms, 48 k-points, spin-polarised, 8 steps): 13 s on 16 vCPUs (AMD EPYC).", "Our DFT code, PBEsol+U single point with band energies, 3 runs (18 atoms, 196 k-points, spin-polarised): from 11 s (bands at 12 k-points) to 16 s (bands at 51 k-points) on 16 vCPUs (AMD EPYC), summing to 40 s.", "Our DFT code, PBEsol+U DFPT permittivity and Born charges with their ground state (18 atoms, 75 k-points, further k-points of its own for the field's response, spin-polarised): 33 s on 16 vCPUs (AMD EPYC).", "phonopy, phonon spectrum and thermal properties from given force constants (18 atoms): 5 s on 4 vCPUs (AMD EPYC).", "phonopy, phonon density of states from given force constants (18 atoms): 3 s on 4 vCPUs (AMD EPYC).", "phonopy, phonon dispersion from given force constants (18 atoms): 1 s on 4 vCPUs (AMD EPYC).", "Together these used 12 vCPU-hours."]}}